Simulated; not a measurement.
{"formula": "InGa14Sn", "space_group": "Amm2", "property": "orbital make-up of the electronic states", "method": {"name": "r²SCAN, with Löwdin's projections of the states", "program": "our DFT code", "known_error": "In our tests on 61 crystals, our DFT code and VASP agreed within 0.05 eV on a centre and 1 point on a share nine times in ten, but another choice of orbitals often changes a share by 10 to 60% of itself, and typically moves a centre by 0.1 eV, or by 0.3 for an early metal's d and 0.7 for a metal's p."}, "notes": ["Our DFT code projects the states on free atoms' orbitals, made orthogonal by Löwdin's method, and our own script averages over energy, so counts and shares are approximate.", "A shell's centre is the mean energy of the middle 80% of its filled states, over all its element's atoms, and its marks are the means around their 10% and 90% points. Its count includes its share of the bonds, so a formally empty shell has one too.", "Energies are from the Fermi level, and states are counted down to −17 eV. A shell may have gaps between its marks, so its centre is a mean and needn't be a level. Weight in a distant band can pull a mark far out, and the centre too.", "Densities of states are of both spins, and are converged to about 5%, except beside narrow peaks and in dips. Those at the Fermi level are averaged over about 0.1 eV, so beside a steep edge they take in its tail.", "The rest of the states lies in shells that aren't named, such as most elements' outer s, or in no orbital, as between the atoms.", "These states are calculated without spin–orbit coupling, which would split In 5p and Sn 5p.", "The remaining notes are on the crystal's structure and ground state.", "r²SCAN puts grey tin, the reference for Sn, about 0.1 eV per atom too far below white tin, the metal (against the real difference in Mehl et al., arXiv:2010.07168). So a metal's formation energy can be about 0.1 eV too high for each Sn atom, as our fit to measured intermetallics also finds, with a wide scatter. That changes its energy above the hull only where elemental Sn is a competing phase."], "structure": {"cell": {"a": 5.408, "b": 8.309, "c": 14.518}, "sites": [["In", "2a", 0, 0, 0], ["Ga", "2b", 0.5, 0, 0.1622], ["Ga", "2b", 0.5, 0, 0.6699], ["Ga", "4c", 0.2552, 0, 0.3239], ["Ga", "4c", 0.2535, 0, 0.8285], ["Ga", "4d", 0, 0.2513, 0.2544], ["Ga", "4e", 0.5, 0.2498, 0.9206], ["Ga", "8f", 0.2549, 0.2543, 0.0936], ["Sn", "2a", 0, 0, 0.4944]], "relaxed_in": "r²SCAN", "starting_structure": "a calculated one from the Alexandria database"}, "values": {"filled_shells": {"In 5s": {"electrons_per_atom": 1.1, "centre_eV": -4.9, "lower_mark_eV": -9.2, "upper_mark_eV": -1.1}, "In 5p": {"electrons_per_atom": 1.6, "centre_eV": -3.85, "lower_mark_eV": -9.3, "upper_mark_eV": -0.6}, "Ga 4s": {"electrons_per_atom": 1.1, "centre_eV": -5.86, "lower_mark_eV": -10.0, "upper_mark_eV": -1.4}, "Ga 4p": {"electrons_per_atom": 1.9, "centre_eV": -3.91, "lower_mark_eV": -8.9, "upper_mark_eV": -0.7}, "Sn 5s": {"electrons_per_atom": 1.4, "centre_eV": -6.72, "lower_mark_eV": -10.4, "upper_mark_eV": -1.8}, "Sn 5p": {"electrons_per_atom": 2.2, "centre_eV": -3.32, "lower_mark_eV": -8.4, "upper_mark_eV": -0.6}}, "states_at_the_fermi_level_per_eV_per_atom": 0.36, "mean_states_per_eV_per_atom_in_ranges_from_the_fermi_level": {"−1.5 to 0 eV": 0.39, "−0.3 to 0 eV": 0.37, "0 to 0.3 eV": 0.36, "0 to 1.5 eV": 0.36}, "shares_at_the_fermi_level_percent": {"Ga 4p": 64, "Ga 4s": 21, "Sn 5p": 5, "In 5p": 4, "In 5s": 2, "Sn 5s": 1, "the rest": 2}, "states_at_the_fermi_level_per_eV_per_atom_of_its_element": {"In 5s": 0.12, "In 5p": 0.26, "Ga 4s": 0.085, "Ga 4p": 0.26, "Sn 5s": 0.076, "Sn 5p": 0.29}}, "ground_state": {"method": "r²SCAN", "program": "our DFT code", "energy_above_hull_meV_per_atom": 99, "magnetic_order": "none"}, "notes_on_the_results": {"notes": ["Within 1.5 eV of the Fermi level the density of states, per eV and atom and averaged over about 0.1 eV, is highest (0.42) at −1.00 eV. Within 1.5 eV of the Fermi level it is lowest (0.31) at +0.40 eV."]}, "run_times": {"this_property": ["Our DFT code, r²SCAN single point with density of states (16 atoms, 175 k-points, 972-point k-mesh for the density of states): 3.7 min on 16 vCPUs (Intel Xeon)."]}}